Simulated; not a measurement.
{"formula": "V4OF11", "space_group": "P1", "property": "magnetic ground state among collinear orders", "method": {"name": "r²SCAN+U (U = 1 eV on V)", "program": "dft", "known_error": "On oxides and halides with a U in our tests, it told rightly whether a magnet has a net moment or is an antiferromagnet in 158 of 184, missed measured ordered moments by 0.3 μB on average, and gave an order to 10 of 11 that really have none. Its competing phases and elements may have used one too. Put on one zero, their energies agreed within 0.13 meV per atom in nine of ten, but about one magnetic run in fifty ended in another state."}, "notes": ["The moments are spins alone, and a site's is that within a sphere whose radius is about 0.4 of its atom's shortest bond.", "A label such as V1 counts that element's sites, in the structure's order.", "In our tests on five chlorides and bromides, the gap in r²SCAN with a U was up to 1.5 eV too narrow. We have tested no fluoride, whose gap may be several eV too narrow."], "caution": "Some of these results are doubtful; see the notes after them.", "values": {"magnetic_order": "ferromagnetic", "kind_of_order_is_decided_in_this_method": true, "net_moment_μB_per_formula_unit": 7.0, "magnetisation_T": 0.41, "site_moments_μB": {"V1": 1.53, "V2": 1.54, "V3": 1.46, "V4": 0.89, "O": -0.19}, "list_of_orders": [{"order": "parallel spins", "energy_meV_per_magnetic_atom": 0}, {"order": "spins opposed in none of the V3–V4 pairs at 3.51 Å, all of the V1–V2 pairs at 3.65 Å, none of the V2–V4 pairs at 3.65 Å, none at 3.67 Å and none of the V1–V3 pairs at 3.69 Å", "energy_meV_per_magnetic_atom": 1.9}, {"order": "spins opposed in none of the V3–V4 pairs at 3.51 Å, none of the V1–V2 pairs at 3.65 Å, none of the V2–V4 pairs at 3.65 Å, all at 3.67 Å and half of the V1–V3 pairs at 3.69 Å", "energy_meV_per_magnetic_atom": 4.3}, {"order": "spins opposed in all of the V3–V4 pairs at 3.51 Å, all of the V1–V2 pairs at 3.65 Å, all of the V2–V4 pairs at 3.65 Å, all at 3.67 Å and all of the V1–V3 pairs at 3.69 Å", "energy_meV_per_magnetic_atom": 38}]}, "structure": {"cell": {"a": 5.106, "b": 5.336, "c": 7.325, "alpha": 85.84, "beta": 89.45, "gamma": 89.97}, "sites": [["V", "1a", 0, 0, 0], ["V", "1a", 0.0016, 0.0005, 0.502], ["V", "1a", 0.5019, 0.5004, -0.0003], ["V", "1a", 0.5124, 0.5006, 0.4781], ["O", "1a", 0.589, 0.5004, 0.259], ["F", "1a", 0.1208, 0.0021, 0.7541], ["F", "1a", 0.19, 0.3098, 0.4484], ["F", "1a", 0.1886, 0.6907, 0.0507], ["F", "1a", 0.307, 0.8102, 0.4453], ["F", "1a", 0.3135, 0.195, 0.0575], ["F", "1a", 0.3997, 0.4986, 0.7393], ["F", "1a", 0.6859, 0.8058, 0.9397], ["F", "1a", 0.6967, 0.1936, 0.5599], ["F", "1a", 0.8086, 0.6924, 0.5577], ["F", "1a", 0.8103, 0.3082, 0.9456], ["F", "1a", 0.8816, 0.9976, 0.2482]], "relaxed_in": "r²SCAN+U (U = 1 eV on V)", "starting_structure": "a calculated one from the Materials Project"}, "ground_state": {"method": "r²SCAN+U", "program": "dft", "energy_above_hull_meV_per_atom": 2}, "notes_on_the_results": {"notes": ["By their coarse meshes of k-points, the list's energies can be several meV off.", "The pairs that O or F bridges at over 140° are V–O–V at 3.51 Å (153°); and V–F–V at 3.65 to 3.82 Å (141 to 150°).", "This is the lowest state found from 36 collinear starts. The list's distances and energies, per V, are from rougher runs with fewer k-points, on the structure relaxed from parallel spins. An order that turns over less often, as with two layers up and two down, lies closer to parallel spins, at +1.9 meV per V in the rougher runs, but isn't counted as the best other state. The list leaves out further states, from +4.4 up.", "The electrons with a U may settle in several states, and this is the lowest that a search found in this cell."]}}